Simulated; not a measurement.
{"formula": "CaLaMo2O6", "space_group": "Pm", "property": "magnetic ground state among collinear orders", "method": {"name": "r²SCAN+U (U = 2.7 eV on Mo)", "program": "dft", "known_error": "On oxides and halides with a U in our tests, it told rightly whether a magnet has a net moment or is an antiferromagnet in 158 of 184, missed measured ordered moments by 0.3 μB on average, and gave an order to 10 of 11 that really have none. Its competing phases and elements may have used any of our builds. Put on one zero, their energies agreed within 0.13 meV per atom in nine of ten, but about one magnetic run in fifty ended in another state."}, "notes": ["The moments are spins alone, and a site's is that within a sphere whose radius is about 0.4 of its atom's shortest bond. That holds only a third to three quarters of a 4d or 5d ion's spin.", "A label such as Mo2 counts that element's sites, in the structure's order.", "The gap in r²SCAN+U may be too narrow, but a U on Mo or W can also open a gap in a crystal that is really a metal.", "With a U, an order of the d orbitals can distort a crystal far more than it really does."], "caution": "Some of these results are doubtful; see the notes after them.", "values": {"magnetic_order": "antiferromagnetic", "kind_of_order_is_decided_in_this_method": true, "net_moment_μB_per_formula_unit": 0.0, "site_moments_μB": {"Mo2": [1.09, -1.09], "Mo1": [1.65, -1.65]}, "list_of_orders": [{"order": "the ground state's order (spins opposed in 1/3 of the Mo1–Mo2 pairs at 3.98 Å, all at 4.00 Å, all of the Mo2–Mo2 pairs at 4.04 Å, all of the Mo1–Mo1 pairs at 4.04 Å, all of the Mo2–Mo2 pairs at 5.56 Å and all at 5.70 Å)", "energy_meV_per_magnetic_atom": -42}, {"order": "spins opposed in 1/3 of the Mo1–Mo2 pairs at 3.98 Å, all at 4.00 Å, all of the Mo2–Mo2 pairs at 4.04 Å, all of the Mo1–Mo1 pairs at 4.04 Å, none of the Mo2–Mo2 pairs at 5.56 Å and all at 5.70 Å", "energy_meV_per_magnetic_atom": -36}, {"order": "spins opposed in all of the Mo1–Mo2 pairs at 3.98 Å, all at 4.00 Å, all of the Mo2–Mo2 pairs at 4.04 Å, all of the Mo1–Mo1 pairs at 4.04 Å, none of the Mo2–Mo2 pairs at 5.56 Å and none at 5.70 Å", "energy_meV_per_magnetic_atom": -36}, {"order": "parallel spins", "energy_meV_per_magnetic_atom": 0}]}, "structure": {"cell": {"a": 5.556, "b": 8.093, "c": 5.689, "beta": 90.42}, "sites": [["Ca", "1a", 0, 0, 0], ["Ca", "1b", 0.4977, 0.5, 0.3966], ["La", "1a", 0.4814, 0, 0.4959], ["La", "1b", 0.9771, 0.5, 0.9053], ["Mo", "2c", 0.4853, 0.2493, 0.95], ["Mo", "2c", 0.9858, 0.2506, 0.4489], ["O", "1a", 0.5889, 0, 0.9151], ["O", "1a", 0.8933, 0, 0.4076], ["O", "1b", 0.0898, 0.5, 0.4852], ["O", "1b", 0.3922, 0.5, 0.9892], ["O", "2c", 0.1779, 0.1945, 0.7395], ["O", "2c", 0.2729, 0.2001, 0.2481], ["O", "2c", 0.693, 0.3013, 0.647], ["O", "2c", 0.7871, 0.3039, 0.1632]], "relaxed_in": "r²SCAN+U (U = 2.7 eV on Mo)", "starting_structure": "a guess, made by putting other elements into another crystal's structure, and relaxing or resizing it with learned potentials"}, "ground_state": {"method": "r²SCAN+U", "program": "dft", "energy_above_hull_meV_per_atom": 9}, "notes_on_the_results": {"notes": ["By their coarse meshes of k-points, the list's energies can be several meV off.", "The crystal's relaxation began in space group Pmn2_1 with 20 atoms in the primitive cell, and didn't keep that symmetry.", "Spins are parallel out to 3.96 Å, and opposed in all of the Mo1–Mo2 pairs at 3.99 Å and in all of the Mo1–Mo1 pairs at 4.04 Å. The pairs that O bridges at over 140° are Mo–O–Mo at 3.96 Å (147 to 148°), all parallel; and Mo–O–Mo at 3.98 to 4.06 Å (146 to 150°), all opposed.", "This is the lowest state found from 35 collinear starts. The list's distances and energies, per Mo, are from rougher runs with fewer k-points, on the structure relaxed from parallel spins. With the two compared states relaxed and with the full k-points, this state lies 49 meV per Mo below parallel spins. The list leaves out further states, from −33 up.", "The electrons with a U may settle in several states, and this is the lowest that a search found in this cell. The orbitals with a U have less symmetry than the starting structure, and the atoms were free to follow."]}}